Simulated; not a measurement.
{"formula": "ZnIrF6", "space_group": "R-3", "property": "lattice thermal conductivity", "of": {"temperature_K": 600}, "method": {"name": "the phonons' Boltzmann equation with three-phonon, four-phonon and isotope scattering but none by spins, and wave-like tunnelling between branches, on forces from r²SCAN", "program": "The DFT code, phono3py 4.13 and FourPhonon 1.3, with our own scripts for the force constants", "known_error": "Our test against measurement left out runs that failed such a check."}, "notes": ["The crystal is taken as perfectly ordered, and any mixing of its elements on one kind of site, as in a solid solution, would usually lower the conductivity, and greatly if their masses differ widely.", "The forces are those of the ferromagnetic state that was calculated, at 0 K. Heat that the spins carry is left out, and so is their scattering of phonons. That scattering would lower the lattice's part, above all where the spins are disordered. In our test at 300 K, MnF₂, MnO and MnTe, and NiO and Fe₂O₃ with a U, came out at 0.7 to 1.4 times their measured conductivities, but Cr₂O₃ at 3.4 times.", "Wavevectors q are in the reciprocal axes of the conventional cell.", "The values leave out spin–orbit coupling.", "The remaining notes are on the crystal's structure and ground state.", "With spin–orbit coupling a gap in r²SCAN is usually too narrow, so it needn't be nearer the real one than the gap without.", "The magnetic orders were compared without spin–orbit coupling, which is strong on Ir, and can change which is lowest.", "r²SCAN can choose the wrong magnetic order, or give one to a crystal that really has none."], "caution": "Some of these results are doubtful; see the notes after them.", "values": {"conductivity_W_per_m_K": null}, "structure": {"cell": {"a": 4.993, "c": 13.801}, "sites": [["Zn", "3a", 0, 0, 0], ["Ir", "3b", 0, 0, 0.5], ["F", "18f", 0.0097, 0.3592, 0.2491]], "relaxed_in": "r²SCAN", "starting_structure": "a calculated one, made by putting other elements into a structure from the Materials Project or the Crystallography Open Database and relaxing it with the learned potential PET-OMat"}, "ground_state": {"method": "r²SCAN", "program": "dft", "energy_above_hull_meV_per_atom": 0, "magnetic_order": "ferromagnetic", "kind_of_order_is_decided_in_this_method": false}, "notes_on_the_results": {"notes": ["The conductivity isn't settled, since the fitted force constants miss the cubic forces by 25.0%, where the limit is 25%. That is a failure of the fit, which in a magnet or a metal can come of the electrons changing their state as the atoms move.", "Its phonons' widths are on average 10.1% of their frequencies, where we trust this perturbation theory only up to 8%. The solution itself came to 2.56 W/(m K), as a mean over directions. That and the figures below may be far off, and count as no values. In our tests, crystals that were too anharmonic mostly came out at 0.4 to 0.9 times their measured conductivities, but CuI at 4 times. The force constants were fitted to the forces in 170 randomly displaced supercells, with Born charges found by perturbation theory with PBEsol+U, on the crystal as relaxed in that, with a U of 2.5 eV on Ir.", "By direction, the solution came to 2.33 W/(m K) in the plane of a and b, and 3.02 along c.", "The heat capacity is 3.18 MJ/(m³ K). In displacements as large as classical thermal motion's, the cubic forces are 27% of the harmonic ones. The strongest bonds set that figure, which says little of a loosely held atom. Over all the modes, most of which carry little heat, the phonons' widths are on average 10.1% of their frequencies. Four-phonon collisions make 19% of the scattering of those that carry the heat.", "Half of the heat is carried by phonons below 56 cm⁻¹, and nine tenths below 163, in a spectrum that reaches 646 and whose widest gap runs from 346 to 392. Half is carried by free paths of over 6.8 nm, in modes that hold 2.1% of the heat capacity. Half is carried by phonons that are faster than 2.5 km/s, and half by those that live longer than 2.7 ps. These medians follow whichever modes still carry the heat, so more scattering can raise them.", "By frequency, in steps of 50 cm⁻¹ from zero, the shares of the heat are 45, 38, 6, 3, 1, 2 and 1%, with 4% above 350. By branch, counted from the lowest at each wavevector, the first 6 carry 32, 30, 21, 2, 2 and 3%, and the other 18 together 11%.", "These are the 8 modes with the largest shares of the heat on this mesh of 1,089 wavevectors, each with its number of equivalent wavevectors, its frequency, speed and lifetime, and their joint share: branch 2 at q = (1/11, 0, 0), ×6, 16 cm⁻¹, 3.3 km/s, 25 ps, 5.1%; branch 1 at q = (1/11, 0, 0), ×6, 15 cm⁻¹, 3.2 km/s, 19 ps, 3.7%; branch 3 at q = (1/11, 0, 0), ×6, 24 cm⁻¹, 4.0 km/s, 8.8 ps, 2.6%; branch 3 at q = (0, 0, 1/3), ×2, 31 cm⁻¹, 3.8 km/s, 12 ps, 1.4%; branch 2 at q = (0, 1/11, 1/3), ×6, 20 cm⁻¹, 2.5 km/s, 12 ps, 1.4%; branch 2 at q = (2/11, 0, 0), ×6, 31 cm⁻¹, 3.3 km/s, 8.9 ps, 1.4%; branch 3 at q = (1/11, 0, 1/3), ×6, 39 cm⁻¹, 3.7 km/s, 4.9 ps, 1.2%; branch 2 at q = (1/11, 1/11, 1/3), ×6, 31 cm⁻¹, 2.9 km/s, 8.8 ps, 1.1%. The modes nearest Γ also stand for the longer waves that the mesh misses, so their shares, and those of the lowest frequencies, depend on the mesh. The four-phonon rates are sampled at random, so the lifetime and share of a mode that is scattered mostly that way can be far off.", "It would be 19% higher without four-phonon scattering, the same with one isotope of each element, and the same by relaxation times. Tunnelling between modes gives 21% of it, or 0.54 W/(m K), which is left out of the shares of the heat above. Our own correction for the longest sound waves, which phono3py's mesh samples poorly, gives 7% of the conductivity. In grains of 100 nm, whose walls scatter every phonon, it is 2.31 W/(m K), or 90% as much. That includes 0.54 W/(m K) of tunnelling, which was calculated again with the walls' scattering added to the modes' widths. Of the heat in those grains, tunnelling aside, half is carried below 59 cm⁻¹ and nine tenths below 189, and the lowest three branches carry 80%. With tunnelling, the conductivity within such a grain is 2.10 W/(m K) along a, 2.10 along b and 2.73 along c. Tunnelling isn't calculated again for the mean values without four-phonon scattering and with one isotope of each element, but is held at 0.54 W/(m K).", "By the fitted force constants, the lowest optical mode at Γ is 137 cm⁻¹, with 100% of its kinetic energy on F; and the lowest mode of the waves that double the cell, at q = (0, 1/2, 1), is 57 cm⁻¹, with 56% of its kinetic energy on Ir, 23% on F and 21% on Zn. A mode can be low because its atoms are heavy, so these shares needn't show which atom is held most loosely.", "At 600 K its phonons are strongly damped. Heat then also shifts their frequencies, which is left out, and can change the value by a third or more.", "A separate calculation of its harmonic spectrum, by frozen waves, found no imaginary mode at its own wavevectors.", "The remaining notes are on the crystal's structure and ground state.", "The magnetic order is undecided, since the lowest states are too close to rank with confidence.", "Without a U, the gap in r²SCAN of a compound with moments on an open d shell can be several times too narrow.", "Spin–orbit coupling takes the ground state's largest spin moment from 0.52 to 0.30 μB."]}, "run_times": {"this_property": ["Drawing of randomly displaced supercells: 2 s on 4 vCPUs (AMD EPYC).", "r²SCAN single point, 174 runs (spin-polarised): from 21 s (24 atoms, 50 k-points) to 3.6 min (40 atoms, 98 k-points) on 16 vCPUs, summing to 3.0 h.", "PBEsol+U single point, 6 runs (8 atoms, spin-polarised): from 5 s (98 k-points) to 14 s (432 k-points) on 4 vCPUs (AMD EPYC), summing to 46 s.", "PBEsol+U search for the lowest filling of the orbitals, 2 runs (8 atoms, 3×3×3 k-mesh, spin-polarised, light settings): 3 to 13 s each on 4 vCPUs (AMD EPYC).", "PBEsol+U relaxation (8 atoms, 6×6×6 k-mesh, spin-polarised, 6 steps): 18 s on 4 vCPUs (AMD EPYC).", "PBEsol+U single point with band energies (8 atoms, 432 k-points, bands at 247 k-points, spin-polarised): 8 s on 16 vCPUs (AMD EPYC).", "PBEsol+U single point with band energies (8 atoms, 432 k-points, bands at 26 k-points, spin-polarised): 11 s on 4 vCPUs (AMD EPYC).", "PBEsol+U DFPT permittivity and Born charges with their ground state (8 atoms, 6×6×6 k-mesh, further k-points of its own for the field's response, spin-polarised): 19 s on 16 vCPUs (AMD EPYC).", "phono3py and FourPhonon, phonon Boltzmann transport with three-phonon scattering and randomly sampled four-phonon processes, after a fit of force constants to given forces (8 atoms, 1,089 three-phonon q-points): 3.5 min on 16 vCPUs (AMD EPYC).", "Together these used 49 vCPU-hours."]}}